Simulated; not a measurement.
{"formula": "GeNb(PO4)3", "space_group": "R3c", "property": "electronic permittivity and Born charges", "method": {"name": "HSE06 perturbation theory, with the ions held, on the structure from r²SCAN", "program": "dft", "known_error": "In our tests of HSE06 on 19 crystals without moments, the electronic permittivity was typically 2% from the measured one, and at worst 35% too low."}, "notes": ["The indices and the reflectance, at normal incidence, hold well below the gap and above the vibrations, and the polarisability is by Clausius and Mossotti's relation. A single permittivity is a mean over directions, and the single index and the reflectance follow from the mean electronic permittivity. The principal indices are listed lowest first, and the birefringence is their spread.", "Tensors have x along a and y in the plane of a and b, and a Born tensor is that of the atom at its site's listed position, with a row for each direction of the field. An element's sites are numbered in the structure's order.", "The remaining notes are on the crystal's structure and ground state.", "In a wide-gap oxide of Ti, V, Nb, Ta, Mo or W, the gap in r²SCAN is typically 0 to 15% below the measured edge of absorption, by our tests."], "caution": "Some of these results are doubtful; see the notes after them.", "structure": {"cell": {"a": 8.474, "c": 21.699}, "sites": [["Ge", "6a", 0, 0, -0.0007], ["Nb", "6a", 0, 0, 0.2169], ["P", "18b", 0.0231, 0.2924, 0.104], ["O", "18b", 0.0166, 0.2045, 0.7625], ["O", "18b", 0.0523, 0.2049, 0.0472], ["O", "18b", 0.1606, 0.4732, 0.828], ["O", "18b", 0.193, 0.4747, 0.1131]], "relaxed_in": "r²SCAN", "starting_structure": "a calculated one from the Materials Project"}, "values": {"electronic_permittivity": 2.95, "refractive_index": 1.72, "principal_refractive_indices": [1.696, 1.73, 1.73], "birefringence": 0.034, "reflectance_below_the_gap": 0.07, "electronic_polarisability_Å3_per_formula_unit": 21.2, "electronic_permittivity_tensor": [[2.99, 0, 0], [0, 2.99, 0], [0, 0, 2.88]], "born_charges_e": [{"site": "Ge", "mean": 4.68, "tensor": [[4.72, -0.48, 0], [0.48, 4.72, 0], [0, 0, 4.59]]}, {"site": "Nb", "mean": 6.99, "tensor": [[7.11, -0.22, 0], [0.22, 7.11, 0], [0, 0, 6.75]]}, {"site": "P", "mean": 4.42, "tensor": [[4.73, -0.54, 0.65], [-0.28, 4.35, -0.35], [1.26, 0, 4.18]]}, {"site": "O1", "mean": -2.38, "tensor": [[-1.48, 1.07, 0.43], [1.31, -3.99, -1.22], [0.8, -1.68, -1.67]]}, {"site": "O2", "mean": -1.81, "tensor": [[-1.51, 0.55, 0.51], [0.42, -1.77, -0.75], [0.36, -0.7, -2.14]]}, {"site": "O3", "mean": -2.22, "tensor": [[-1.49, -0.67, -0.84], [-0.91, -2.45, -1.72], [-0.8, -1.4, -2.73]]}, {"site": "O4", "mean": -1.9, "tensor": [[-1.45, -0.68, -0.35], [-0.66, -2.82, -0.57], [-0.49, -0.78, -1.42]]}]}, "ground_state": {"method": "r²SCAN", "program": "dft", "energy_above_hull_meV_per_atom": 1, "magnetic_order": "none"}, "notes_on_the_results": {"notes": ["The structure's stability wasn't tested in HSE06. In r²SCAN a vibration at Γ is imaginary, at 41i cm⁻¹."]}, "run_times": {"this_property": ["HSE06 single point (34 atoms, 9 k-points): 21 s on 16 vCPUs (Intel Xeon).", "HSE06 DFPT permittivity and Born charges with their ground state (34 atoms, 9 k-points, further k-points of its own for the field's response): 80 s on 16 vCPUs (AMD EPYC).", "Together these used 27 vCPU-minutes."]}}